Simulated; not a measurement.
{"formula": "Ag2NiCr3Se8", "space_group": "R-3m", "property": "surface energy and work function", "of": {"face": "(1 0 -1 1)", "terminations": ["half a plane of Se, with Ag at 0.87 Å beneath it as cut", "half a plane of Se, with Se at 0.18 Å beneath it as cut"]}, "method": {"name": "r²SCAN on a slab", "program": "dft", "known_error": "In our r²SCAN tests on four faces of Fe and Ni, work functions were 0.25 to 1.0 eV too low, and Fe's mean surface energy matched measurement; other magnets' are untested."}, "notes": ["The slab was started in the crystal's magnetic order, and no other was tried at the face.", "The surface stress is rough: in our test on one face of a metal, it went from 0.8 to 1.9 N/m with the mesh and the thickness.", "The moments are sizes, for each element's outermost atoms, however deep those lie. Each is within a sphere whose radius is about 0.4 of its atom's shortest bond, so a change in that bond at the face changes the value by that alone.", "The cut leaves half of one plane on each side, and a face that ends in a whole plane can have very different values.", "The cut breaks 6.1 Cr–Se (2.51 to 2.53 Å), 5.1 Ag–Se (2.54 to 2.56 Å) and 3.1 Ni–Se (2.46 Å) bonds per nm², for the two new faces together.", "The slab's two sides differ, so its energy and stress are their means, and any pair of numbers is in the order of the terminations.", "The slab is bare and stoichiometric. A learned potential (PET-OMat) chose its cut and starting positions, from which r²SCAN relaxed it, with its middle held. A reconstruction may have been missed, and no other thickness was tried.", "The remaining notes are on the crystal's structure and ground state.", "Without a U, r²SCAN can turn an insulating sulfide or selenide with moments into a metal, as r²SCAN did GaV₄S₈ in our tests, though most such metals had no gap in HSE06 either.", "r²SCAN can give a metal moments that are too large, or that the real one lacks, and can choose the wrong order."], "caution": "Some of these results are doubtful; see the notes after them.", "structure": {"cell": {"a": 7.458, "c": 18.546}, "sites": [["Ag", "6c", 0, 0, 0.3737], ["Ni", "3a", 0, 0, 0], ["Cr", "9d", 0.5, 0, 0.5], ["Se", "6c", 0, 0, 0.2365], ["Se", "18h", 0.1456, 0.8544, 0.0853]], "relaxed_in": "r²SCAN", "starting_structure": "a calculated one, made by putting other elements into a structure from the Materials Project or the Crystallography Open Database and relaxing it with the learned potential PET-OMat", "slab": {"atoms": 56, "thickness_A": 12.2, "surface_cell": {"a": 7.53, "b": 12.96, "gamma": 90.7}}}, "values": {"mean_surface_energy_J_per_m2": 0.73, "work_function_eV": [5.55, 5.66], "mean_tensile_surface_stress_averaged_over_directions_N_per_m": 0.6, "outer_atoms_move_out_from_slab_middle_A": [{"Se": {"least": -0.46, "greatest": 0.01}}, {"Se": {"least": -0.19, "greatest": -0.01}}], "moment_within_spheres_of_topmost_atoms_μB": [{"Cr": {"least": 2.2, "greatest": 2.72}, "Ni": {"least": 0.11, "greatest": 0.52}}, {"Cr": 2.77, "Ni": {"least": 0.62, "greatest": 0.98}}], "their_moment_within_spheres_in_the_crystal_μB": [{"Cr": 2.86, "Ni": 0.42}, {"Cr": 2.86, "Ni": 0.42}]}, "ground_state": {"method": "r²SCAN", "program": "dft", "energy_above_hull_meV_per_atom": 15, "magnetic_order": "ferromagnetic", "kind_of_order_is_decided_in_this_method": false}, "notes_on_the_results": {"notes": ["Relaxing forms new Ag–Se bonds of 2.63 Å in place of severed ones.", "It moves Se atoms by up to 2.0 Å, so the values are of a face that has rearranged, and may no longer end as it was cut.", "Another cut of this face gives 0.71 J/m², as the mean of its two sides.", "Another cut of this face gives 0.68 J/m².", "The remaining notes are on the crystal's structure and ground state.", "The magnetic order is undecided, since the lowest states are too close to rank with confidence."]}, "run_times": {"this_property": ["The learned potential PET-OMat, first guess at the structure, which DFT may not use (14 atoms): 12 s on 4 vCPUs (AMD EPYC).", "The learned potential PET-OMat, screening and relaxations of candidate slabs, 3 runs (at most 96 atoms): from 99 s (1 face) to 5.5 min (13 faces) on 16 vCPUs, summing to 9.2 min.", "r²SCAN relaxation in a fixed cell, 7 runs (spin-polarised, cell with vacuum): from 63 s (28 atoms, 25 k-points, 5 steps) to 10 min (56 atoms, 15 k-points, 10 steps) on 16 vCPUs (AMD EPYC), summing to 29 min.", "r²SCAN single point, 12 runs (spin-polarised): from 73 s (14 atoms, 704 k-points) to 10 min (56 atoms, 40 k-points, cell with vacuum) on 16 vCPUs, summing to 46 min.", "Together these used 22 vCPU-hours.", "These runs were for 7 cuts of its faces together."]}}